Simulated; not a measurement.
{"series": "Core levels after adsorption of the secondary amines on bare NiSi(010), in the setting Pnma, whose b is the shortest axis", "what_changes": "the alkyl groups", "about": "These values are gathered from the members' own records, and the series may have further members that aren't given here. A pair of members is compared in the methods that have both. The methods disagree on it if two put it in opposite orders, each by more than any stated margin, and it's otherwise too close to tell if one is within that margin. Signs are counted likewise. A percentage is null where the mean size is within the margin. Agreement between methods doesn't show that they're right.", "quantities": [{"quantity": "N 1s binding energy from the Fermi level, in eV", "methods_and_checks": ["Plane-wave PAW DFT in VASP 6.6.1, as the difference of total energies with and without a core hole, corrected on a surface for the hole's periodic images. Each functional takes the same structure, which r²SCAN+rVV10 in our DFT code relaxed, mostly from a learned potential's proposal. Each element's binding energies are tied to one measured line, so the functionals' agreement on their size shows little, and it's their changes between members that test them. The runs have a frozen core, and on our test molecules r²SCAN's 2p shifts of Al, Si, P and S were on average 6 to 7% larger than all-electron PySCF's, by up to 0.6 eV, and some metals' were off by as large a share or more. A small shift whose initial- and final-state parts nearly cancel can be off by a larger one. A member with unlike atoms of an element gives the sort that its note names. Unless the quantity names an element, that atom can be of another element from one member to the next, as the one that binds comes first. Outside metals each face has its own zero, its vacuum level, so a change of binding energy between faces includes that of their potentials, and spectra wouldn't show it as it stands. Members can differ in their site and coverage, and their own records have the known errors."], "members": [{"member": "HNMe2", "note": "1s of N in HNMe2, bonded to H and 2 C, and to Si of the surface; its sort is unchecked against measurements", "r²SCAN": 401.04, "RPBE": 401.02, "PBEsol": 401.05}, {"member": "HNEtMe", "note": "1s of N in HNEtMe, bonded to H and 2 C, and to Si of the surface; its sort is unchecked against measurements", "r²SCAN": 400.91, "RPBE": 400.9, "PBEsol": 400.92}, {"member": "HNEt2", "note": "1s of N in HNEt2, bonded to H and 2 C, and to Si of the surface; its sort is unchecked against measurements", "r²SCAN": 400.7, "RPBE": 400.69, "PBEsol": 400.72}], "agreement": {"margin": 0.1, "all methods": {"on_each_member's_sign": {"agree": 3, "disagree": 0}, "on_each_pair's_order": {"agree": 3, "disagree": 0}}, "RPBE against r²SCAN": {"on_each_member's_sign": {"agree": 3, "disagree": 0}, "on_each_pair's_order": {"agree": 3, "disagree": 0}, "mean_difference": -0.0133, "mean_absolute_difference_as_percent_of_the_mean_size": 0.0, "mean_absolute_difference_in_changes_between_members_as_percent_of_their_mean_size": 2.9}, "PBEsol against r²SCAN": {"on_each_member's_sign": {"agree": 3, "disagree": 0}, "on_each_pair's_order": {"agree": 3, "disagree": 0}, "mean_difference": 0.0133, "mean_absolute_difference_as_percent_of_the_mean_size": 0.0, "mean_absolute_difference_in_changes_between_members_as_percent_of_their_mean_size": 2.9}}}, {"quantity": "shift of the named atom's line from the free molecule's, in eV", "methods_and_checks": ["Plane-wave PAW DFT in VASP 6.6.1, as the difference of total energies with and without a core hole, corrected on a surface for the hole's periodic images. Each functional takes the same structure, which r²SCAN+rVV10 in our DFT code relaxed, mostly from a learned potential's proposal. Each element's binding energies are tied to one measured line, so the functionals' agreement on their size shows little, and it's their changes between members that test them. The runs have a frozen core, and on our test molecules r²SCAN's 2p shifts of Al, Si, P and S were on average 6 to 7% larger than all-electron PySCF's, by up to 0.6 eV, and some metals' were off by as large a share or more. A small shift whose initial- and final-state parts nearly cancel can be off by a larger one. A member with unlike atoms of an element gives the sort that its note names. Unless the quantity names an element, that atom can be of another element from one member to the next, as the one that binds comes first. Outside metals each face has its own zero, its vacuum level, so a change of binding energy between faces includes that of their potentials, and spectra wouldn't show it as it stands. Members can differ in their site and coverage, and their own records have the known errors."], "members": [{"member": "HNMe2", "note": "1s of N in HNMe2, bonded to H and 2 C, and to Si of the surface; counted from free HNMe2's N bonded to H and 2 C; its sort is unchecked against measurements", "r²SCAN": 0.9, "RPBE": 0.72, "PBEsol": 0.82}, {"member": "HNEtMe", "note": "1s of N in HNEtMe, bonded to H and 2 C, and to Si of the surface; counted from free HNEtMe's N bonded to H and 2 C; its sort is unchecked against measurements", "r²SCAN": 0.99, "RPBE": 0.82, "PBEsol": 0.91}, {"member": "HNEt2", "note": "1s of N in HNEt2, bonded to H and 2 C, and to Si of the surface; counted from free HNEt2's N bonded to H and 2 C; its sort is unchecked against measurements", "r²SCAN": 0.98, "RPBE": 0.83, "PBEsol": 0.91}], "agreement": {"margin": 0.1, "all methods": {"on_each_member's_sign": {"agree": 3, "disagree": 0}, "on_each_pair's_order": {"agree": 0, "disagree": 0, "too_close_to_tell": 3}}, "RPBE against r²SCAN": {"on_each_member's_sign": {"agree": 3, "disagree": 0}, "on_each_pair's_order": {"agree": 0, "disagree": 0, "too_close_to_tell": 3}, "mean_difference": -0.167, "mean_absolute_difference_as_percent_of_the_mean_size": 17.4, "mean_absolute_difference_in_changes_between_members_as_percent_of_their_mean_size": null}, "PBEsol against r²SCAN": {"on_each_member's_sign": {"agree": 3, "disagree": 0}, "on_each_pair's_order": {"agree": 0, "disagree": 0, "too_close_to_tell": 3}, "mean_difference": -0.0767, "mean_absolute_difference_as_percent_of_the_mean_size": 8.0, "mean_absolute_difference_in_changes_between_members_as_percent_of_their_mean_size": null}}}, {"quantity": "C 1s binding energy from the Fermi level, in eV", "methods_and_checks": ["Plane-wave PAW DFT in VASP 6.6.1, as the difference of total energies with and without a core hole, corrected on a surface for the hole's periodic images. Each functional takes the same structure, which r²SCAN+rVV10 in our DFT code relaxed, mostly from a learned potential's proposal. Each element's binding energies are tied to one measured line, so the functionals' agreement on their size shows little, and it's their changes between members that test them. The runs have a frozen core, and on our test molecules r²SCAN's 2p shifts of Al, Si, P and S were on average 6 to 7% larger than all-electron PySCF's, by up to 0.6 eV, and some metals' were off by as large a share or more. A small shift whose initial- and final-state parts nearly cancel can be off by a larger one. A member with unlike atoms of an element gives the sort that its note names. Unless the quantity names an element, that atom can be of another element from one member to the next, as the one that binds comes first. Outside metals each face has its own zero, its vacuum level, so a change of binding energy between faces includes that of their potentials, and spectra wouldn't show it as it stands. Members can differ in their site and coverage, and their own records have the known errors."], "members": [{"member": "HNMe2", "note": "1s of C in HNMe2, bonded to 3 H and N; its sort is unchecked against measurements", "r²SCAN": 286.34, "RPBE": 286.3, "PBEsol": 286.23}, {"member": "HNEtMe", "note": "1s of C in HNEtMe, bonded to 2 H, N and C; its sort is unchecked against measurements", "r²SCAN": 286.36, "RPBE": 286.34, "PBEsol": 286.3}, {"member": "HNEt2", "note": "1s of C in HNEt2, bonded to 2 H, N and C; its sort is unchecked against measurements", "r²SCAN": 286.3, "RPBE": 286.28, "PBEsol": 286.24}], "agreement": {"margin": 0.1, "all methods": {"on_each_member's_sign": {"agree": 3, "disagree": 0}, "on_each_pair's_order": {"agree": 0, "disagree": 0, "too_close_to_tell": 3}}, "RPBE against r²SCAN": {"on_each_member's_sign": {"agree": 3, "disagree": 0}, "on_each_pair's_order": {"agree": 0, "disagree": 0, "too_close_to_tell": 3}, "mean_difference": -0.0267, "mean_absolute_difference_as_percent_of_the_mean_size": 0.0, "mean_absolute_difference_in_changes_between_members_as_percent_of_their_mean_size": null}, "PBEsol against r²SCAN": {"on_each_member's_sign": {"agree": 3, "disagree": 0}, "on_each_pair's_order": {"agree": 0, "disagree": 0, "too_close_to_tell": 3}, "mean_difference": -0.0767, "mean_absolute_difference_as_percent_of_the_mean_size": 0.0, "mean_absolute_difference_in_changes_between_members_as_percent_of_their_mean_size": null}}}, {"quantity": "shift from the substrate's own line, of a surface atom that the species has changed, in eV", "methods_and_checks": ["Plane-wave PAW DFT in VASP 6.6.1, as the difference of total energies with and without a core hole, corrected on a surface for the hole's periodic images. Each functional takes the same structure, which r²SCAN+rVV10 in our DFT code relaxed, mostly from a learned potential's proposal. Each element's binding energies are tied to one measured line, so the functionals' agreement on their size shows little, and it's their changes between members that test them. The runs have a frozen core, and on our test molecules r²SCAN's 2p shifts of Al, Si, P and S were on average 6 to 7% larger than all-electron PySCF's, by up to 0.6 eV, and some metals' were off by as large a share or more. A small shift whose initial- and final-state parts nearly cancel can be off by a larger one. A member with unlike atoms of an element gives the sort that its note names. Unless the quantity names an element, that atom can be of another element from one member to the next, as the one that binds comes first. Outside metals each face has its own zero, its vacuum level, so a change of binding energy between faces includes that of their potentials, and spectra wouldn't show it as it stands. Members can differ in their site and coverage, and their own records have the known errors."], "members": [{"member": "HNMe2", "note": "2p3/2 of surface Si bonded to 4 Ni and Si, and to N of the species; its sort is unchecked against measurements", "r²SCAN": 0.25, "RPBE": 0.21, "PBEsol": 0.21}, {"member": "HNEtMe", "note": "2p3/2 of surface Si bonded to 4 Ni and Si, and to N of the species; its sort is unchecked against measurements", "r²SCAN": 0.24, "RPBE": 0.2, "PBEsol": 0.21}, {"member": "HNEt2", "note": "2p3/2 of surface Si bonded to 4 Ni and Si, and to N of the species; its sort is unchecked against measurements", "r²SCAN": 0.25, "RPBE": 0.21, "PBEsol": 0.21}], "agreement": {"margin": 0.1, "all methods": {"on_each_member's_sign": {"agree": 3, "disagree": 0}, "on_each_pair's_order": {"agree": 0, "disagree": 0, "too_close_to_tell": 3}}, "RPBE against r²SCAN": {"on_each_member's_sign": {"agree": 3, "disagree": 0}, "on_each_pair's_order": {"agree": 0, "disagree": 0, "too_close_to_tell": 3}, "mean_difference": -0.04, "mean_absolute_difference_as_percent_of_the_mean_size": 16.2, "mean_absolute_difference_in_changes_between_members_as_percent_of_their_mean_size": null}, "PBEsol against r²SCAN": {"on_each_member's_sign": {"agree": 3, "disagree": 0}, "on_each_pair's_order": {"agree": 0, "disagree": 0, "too_close_to_tell": 3}, "mean_difference": -0.0367, "mean_absolute_difference_as_percent_of_the_mean_size": 14.9, "mean_absolute_difference_in_changes_between_members_as_percent_of_their_mean_size": null}}}]}